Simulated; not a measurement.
{"formula": "Y2Co5Zn5", "space_group": "Pmmm", "property": "plasma frequency and Fermi velocity", "method": {"name": "r²SCAN", "program": "The DFT code and BoltzTraP2 26.3.1", "known_error": "In our tests on 28 metals, its plasma frequencies missed the measured ones by 13% in the median and were mostly too high, most of all in the magnets Fe and FeSn, at 1.7 and 2.6 times the measured."}, "notes": ["BoltzTraP2 interpolated the bands from 510 irreducible k-points. The sums over the Fermi surface are at 300 K, without spin–orbit coupling. The plasma frequency is Drude's, unscreened. All electrons are taken to have one mean free path λ, which isn't calculated. Correlations that make electrons heavier are left out.", "These are the figures of the magnetic order that is given, and can change much with that order.", "The remaining notes are on the crystal's structure and ground state.", "r²SCAN puts the magnetic metals Cr, Fe and Co too low in energy beside many of their compounds, so one that has been made can seem unstable, most of all where that element is among its competing phases.", "r²SCAN can give a metal moments that are too large, or that the real one lacks, and can choose the wrong order."], "caution": "The crystal's structure or ground state is in some doubt; see the notes after the results.", "values": {"plasma_frequency_eV": 3.99, "rms_fermi_velocity_1e5_m_per_s": 4.28, "resistivity_times_mean_free_path_1e-16_ohm_m2": 15.6, "lowest_plasma_frequency_eV": 2.97, "highest_plasma_frequency_eV": 5.16, "resistivity_times_mean_free_path_along_best_axis_1e-16_ohm_m2": 10.6, "resistivity_times_mean_free_path_along_worst_axis_1e-16_ohm_m2": 22.4, "spin_polarisation_of_current_percent": 56}, "structure": {"cell": {"a": 4.103, "b": 4.946, "c": 8.875}, "sites": [["Y", "1a", 0, 0, 0], ["Y", "1g", 0, 0.5, 0.5], ["Co", "1d", 0.5, 0, 0.5], ["Co", "4v", 0.5, 0.2508, 0.2578], ["Zn", "1f", 0.5, 0.5, 0], ["Zn", "2q", 0, 0, 0.3289], ["Zn", "2r", 0, 0.5, 0.1783]], "relaxed_in": "r²SCAN", "starting_structure": "a calculated one from the Alexandria database"}, "ground_state": {"method": "r²SCAN", "program": "dft", "energy_above_hull_meV_per_atom": 74, "magnetic_order": "ferromagnetic", "kind_of_order_is_decided_in_this_method": false}, "notes_on_the_results": {"notes": ["The plasma frequency is 5.16 eV along a, 3.51 along c and 2.97 along b, with a root mean square of 3.99.", "The resistivity times λ is 10.6 × 10⁻¹⁶ Ω m² along a, 18.7 along c and 22.4 along b, with a harmonic mean of 15.6.", "The mean plasma frequency is 3.52 eV for the majority spin and 1.88 eV for the minority spin, which add in squares. In these sums the two spins have 0.21 and 0.29 states per eV and atom, with root-mean-square velocities of 5.84 and 2.64 × 10⁵ m/s. With one relaxation time, the current's spin polarisation is 56%, in favour of the majority spin.", "The remaining notes are on the crystal's structure and ground state.", "The magnetic order is undecided, since the lowest states are too close to rank with confidence."]}, "run_times": {"this_property": ["r²SCAN single point with band energies, 5 runs (12 atoms, 504 k-points, spin-polarised): from 24 s (bands at 90 k-points) to 47 s (bands at 320 k-points) on 16 vCPUs (AMD EPYC), summing to 2.9 min.", "BoltzTraP2, band interpolation and Boltzmann transport, 3 runs (12 atoms): from 9 s (19 bands, 90 irreducible k-points) to 12 s (21 bands, 510 irreducible k-points) on 4 vCPUs (AMD EPYC), summing to 32 s.", "Together these used 49 vCPU-minutes."]}}